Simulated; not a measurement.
{"formula": "Ba2Pt6InAs", "space_group": "R-3m", "property": "orbital make-up of the electronic states", "method": {"name": "r²SCAN, with Löwdin's projections of the states", "program": "our DFT code", "known_error": "In our tests on 61 crystals, our DFT code and VASP agreed within 0.05 eV on a centre and 1 point on a share nine times in ten, but another choice of orbitals often changes a share by 10 to 60% of itself, and typically moves a centre by 0.1 eV, or by 0.3 for an early metal's d and 0.7 for a metal's p."}, "notes": ["Our DFT code projects the states on free atoms' orbitals, made orthogonal by Löwdin's method, and our own script averages over energy, so counts and shares are approximate.", "A shell's centre is the mean energy of the middle 80% of its filled states, over all its element's atoms, and its marks are the means around their 10% and 90% points. Its count includes its share of the bonds, so a formally empty shell has one too.", "Energies are from the Fermi level, and states are counted down to −12 eV, or −17 for Ba 5p, In 5s, In 5p, As 4s and As 4p. A shell may have gaps between its marks, so its centre is a mean and needn't be a level. Weight in a distant band can pull a mark far out, and the centre too.", "Densities of states are of both spins, and are converged to about 5%, except beside narrow peaks and in dips. Those at the Fermi level are averaged over about 0.1 eV, so beside a steep edge they take in its tail.", "The rest of the states lies in shells that aren't named, such as most elements' outer s, or in no orbital, as between the atoms. Most metals' empty p shells aren't projected on, so their neighbours' counts and shares take in part of that weight.", "The empty d shell of Ba is projected on for the shares, and not for the counts.", "The d shell of Ba is wide enough to take in part of the neighbours' states, so its weight at the Fermi level can be too high.", "These states are calculated without spin–orbit coupling, which would split Ba 5p, In 5p and Pt 5d."], "values": {"filled_shells": {"Ba 5p": {"electrons_per_atom": 6.0, "centre_eV": -13.74, "lower_mark_eV": -13.9, "upper_mark_eV": -13.5}, "Pt 5d": {"electrons_per_atom": 9.1, "centre_eV": -3.02, "lower_mark_eV": -5.0, "upper_mark_eV": -1.3}, "In 5s": {"electrons_per_atom": 1.2, "centre_eV": -6.69, "lower_mark_eV": -8.2, "upper_mark_eV": -3.3}, "In 5p": {"electrons_per_atom": 2.4, "centre_eV": -3.23, "lower_mark_eV": -6.5, "upper_mark_eV": -0.8}, "As 4s": {"electrons_per_atom": 1.5, "centre_eV": -12.67, "lower_mark_eV": -13.4, "upper_mark_eV": -7.2}, "As 4p": {"electrons_per_atom": 3.7, "centre_eV": -4.83, "lower_mark_eV": -7.5, "upper_mark_eV": -0.9}}, "states_at_the_fermi_level_per_eV_per_atom": 0.48, "mean_states_per_eV_per_atom_in_ranges_from_the_fermi_level": {"−1.5 to 0 eV": 0.55, "−0.3 to 0 eV": 0.52, "0 to 0.3 eV": 0.32, "0 to 1.5 eV": 0.43}, "shares_at_the_fermi_level_percent": {"Pt 5d": 60, "As 4p": 10, "Ba 5d": 10, "In 5p": 5, "In 5s": 1, "the rest": 15}, "states_at_the_fermi_level_per_eV_per_atom_of_its_element": {"Ba 5d": 0.23, "Pt 5d": 0.48, "In 5s": 0.026, "In 5p": 0.22, "As 4s": 0.022, "As 4p": 0.48}}, "structure": {"cell": {"a": 6.738, "c": 17.609}, "sites": [["Ba", "6c", 0, 0, 0.2883], ["Pt", "18h", 0.1343, 0.8657, 0.1226], ["In", "3a", 0, 0, 0], ["As", "3b", 0, 0, 0.5]], "relaxed_in": "r²SCAN", "starting_structure": "a calculated one from the Alexandria database"}, "ground_state": {"method": "r²SCAN", "program": "our DFT code", "energy_above_hull_meV_per_atom": 73, "magnetic_order": "none"}, "notes_on_the_results": {"notes": ["Within 1.5 eV of the Fermi level the density of states, per eV and atom and averaged over about 0.1 eV, is highest (1.33) at the lower end of that range. Within 1.5 eV of the Fermi level it is lowest (0.22) at −0.50 eV."]}, "run_times": {"this_property": ["Our DFT code, r²SCAN single point with density of states, 2 runs (10 atoms, 7×7×7 k-mesh, 12×12×12 k-mesh for the density of states): 37 to 40 s each on 16 vCPUs (Intel Xeon).", "Of these, the runs added for the analysis of the shells (methods run: r²SCAN) used 11 vCPU-minutes.", "Of these, the runs added for the analysis of the Fermi level (methods run: r²SCAN) used 9.9 vCPU-minutes.", "A calculation may also rest on runs that weren't added for it."]}}